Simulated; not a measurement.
{"subject": "A step of wet etching: the Si–N bond of Si(NH₂)₃–N(SiH₃)₂, attacked in water by H₃O⁺ (hydrolysis), with 3 further water molecules", "context": "The cluster is a free molecule that stands for one site of silicon nitride, with no lattice to hold it. The etchant is met in acid baths. Clusters and etchants are crossed systematically, so this needn't be a workable etch, and one step's rate isn't a film's etch rate.", "cluster_smiles": "N[Si:1](N)(N)[N:2]([SiH3])[SiH3]", "etchant_smiles": "[OH3+:3]", "numbered_atoms": "1 is the centre, 2 leaves it, and 3 or an atom like it attacks. Protons on N, O, S and halogens are free to move, so the names are of the starting forms.", "total_charge": 1, "method": {"search": "A learned potential (OrbMol-v2), with a correction for the solvent that we fitted to DFT, searched at random for the complexes, intermediates and saddles, with protons passing directly or by way of the other molecules. It kept only paths on which the named etchant breaks the named bond, though a water may bind the centre too, and which leave the cluster's other bonds whole. So an attack by another of the molecules, on another bond or on a capping group may be faster. Most of that search ran on a quicker network that we taught to copy the potential, which then refined the lowest. All structures are closed shells, so no path by way of radicals, or of the solid's own electrons and holes, was searched.", "structures_and_vibrations": "B3LYP-D4 in PySCF, in a C-PCM continuum of water with SMD's radii (but at least 2 Å for metals), then converged the lowest candidates, followed each saddle downhill to both its ends by relaxations in short steps, and gave the vibrations, by differences of its forces. Its basis is def2-SVP on H to F, and def2-TZVP on heavier atoms without the main groups' f functions, with diffuse functions on N, chalcogens and halogens. Every structure, vibration and energy here is from DFT or beyond. ", "energies": "Final energies are single points by PySCF, in the def2-TZVPD basis with density fitting, in SMD's continuum of water at 25 °C, with SMD18's radii for Br and I and at least 2 Å for each metal. Elements past Kr have def2's scalar-relativistic core potentials, and there is no other relativity, no spin–orbit coupling and no counterpoise correction. The second continuum is C-PCM, with 1.2 times the van der Waals radii (1.32 Å for H, and at least 2.4 Å for metals) and no surface tensions. The values in a vacuum are on the same structures. There most ions with two or more negative charges don't bind their last electrons, which only the basis holds in. CCSD(T) is a composite estimate of its basis limit in a vacuum, with ωB97M-V's solvation energy added: Hartree–Fock in quadruple zeta, MP2's correlation extrapolated from triple and quadruple zeta (both by PySCF), and Psi4's DLPNO-CCSD(T) less its local MP2 in triple zeta, with its normal cut-offs, but for a tight one on pairs and looser ones on triples. The bases are jun-cc-pV(n+d)Z for H, B to F and Al to Cl, cc-pwCVnZ for the d block, and aug-cc-pwCVnZ less its highest diffuse shell for the heavier p block, with core potentials from Cu on. The d block's outer cores and the heavier p block's d shells are correlated, and other cores are frozen. On 14 small reactions of ours, the local approximation was 0.014 eV (0.6% of their mean size) from canonical CCSD(T) on average, and at most 0.04 eV (3%), and bound every complex a little too weakly.", "charges_and_bond_orders": "Charges, Wiberg's bond orders (both in intrinsic atomic orbitals) and frontier levels are ωB97M-V's in SMD. Atoms are numbered by their lines in that point's own structure, and angles are in degrees.", "free_energies": "A free energy adds to each method's energy the zero-point and thermal terms of a rigid rotor and harmonic oscillator, with Grimme's free-rotor entropy for soft modes, at 1 mol/L. Each state is the lowest arrangement that was found for it, with no symmetry number or entropy of conformers, so values are for one bond. Changes of conformer and of hydrogen bonds, the moves of protons away from an intermediate's centre or within the reactants' and products' complexes, and a metal's uptake of water are all taken to be fast.", "barriers_and_rates": "The barrier is the largest rise in free energy along the path, from the separate reactants, their complex, or any intermediate that is reached before that rise's top. B3LYP-D4, with estimated thermal terms, judges which minima off the path are so reached. But where such a minimum seemed deep enough to raise the barrier, and its way in lay within about 30 kJ/mol of that top, ωB97M-V at 25 °C settles it for all methods. Every method's barrier is along the path that is lowest by ωB97M-V, which needn't be its own lowest. Rates are Eyring's, with no tunnelling or recrossing. The continuum is that of pure water at 25 °C at every temperature, which is a rough stand-in for a hot or concentrated bath, and its own entropy is counted in the energy. Bringing molecules together costs a gas's entropy here, so a barrier from the separate reactants probably grows too fast with temperature, by roughly 15 kJ/mol in 100 K, and these rates give no reliable activation energy."}, "known_errors": "These calculations missed their check against measurements, in every method. On 31 measured rates of molecules in water, ωB97M-V's barriers are 13 kJ/mol (17%) off on average, which is over a hundredfold in rate. It orders 49 of 53 clearly different pairs of molecules' rates rightly, but its differences are about as far off as the measured ones are large. Against 19 etch rates of Si, Ge and their compounds, each taken as one site's barrier, it's 27 kJ/mol (30%) off, and orders only 16 of 21 clear pairs rightly, so it doesn't predict selectivities. Its 22 activation energies are 30 kJ/mol (51%) too low on average. No molecule tested an oxidation, fluoride's attack on Si, or any bond of Si or Ge but Si–O, and nothing tested HfO₂, ZrO₂, a low-k film or any III–V compound but AlN. For Si–N bonds, ωB97M-V's barriers are 38 kJ/mol (40%) too low on average against six etch rates of silicon nitride, and they wrongly make it faster than silica in dilute HF. Water's own path also runs in such a bath, so a barrier above water's doesn't mean that this etchant slows the step. In our own tests, three new searches in place of the one, with an earlier and less thorough way of following them up, moved 102 barriers by 4 kJ/mol (6%) on average, 13 of them by over 10, and by at most 26. Converging and vibrating the structures again in a triple-zeta basis on every atom moved 21 smaller cases' barriers by 1.2 kJ/mol (1.4%) on average, and by at most 4. The forces leave out the grid's response. Adding it, on a finer grid, moved 34 structures' free energies by 0.3 kJ/mol on average (0.4% of a typical barrier), and by at most 3.", "separate_reactants": {"about": "The zero of every level is the cluster alone at 1 mol/L, and the etchant together with its waters at 1 mol/L, each in the continuum.", "cluster": {"centre": "Si2", "centre's_charge": 1.73, "centre's_neighbours": [{"atoms": "Si2–N5", "group": "N(Si)(Si), which leaves", "length_ang": 1.753, "bond_order": 0.69, "charge": -1.33, "hydrogen_bonds_accepted": 0}, {"atoms": "Si2–N1", "group": "NH₂", "length_ang": 1.714, "bond_order": 0.82, "charge": -1.05, "hydrogen_bonds_accepted": 0, "angle_from_the_leaving_atom": 118}, {"atoms": "Si2–N3", "group": "NH₂", "length_ang": 1.719, "bond_order": 0.8, "charge": -1.04, "hydrogen_bonds_accepted": 0, "angle_from_the_leaving_atom": 104}, {"atoms": "Si2–N4", "group": "NH₂", "length_ang": 1.718, "bond_order": 0.8, "charge": -1.04, "hydrogen_bonds_accepted": 0, "angle_from_the_leaving_atom": 104}], "highest_filled_eV": -9.353, "lowest_empty_eV": 0.843}, "etchant_with_its_waters": {"molecules": "H₃O⁺ + 3 H₂O", "highest_filled_eV": -12.24, "imaginary_modes_counted_as_real_per_cm": ["30i"]}}, "mechanism": "associative: the centre takes a new group, and the bond breaks afterwards", "lowest_path_found": [{"point": "the reactants' complex", "molecules": "Si₃H₁₃N₄⁺ + 4 H₂O", "free_energy_at_25_C_kJ_per_mol": {"ωB97M-V": -17.7, "PBE0-D3(BJ)": -26.7, "r²SCAN-D4": -21.4, "LC-ωPBE-D3(BJ)": -21.3, "CCSD(T)": -18.2, "ωB97M-V in C-PCM": -23.0}, "energy_without_thermal_terms_by_ωB97M-V_kJ_per_mol": -81.1, "centre": "Si2", "centre's_charge": 1.77, "centre's_neighbours": [{"atoms": "Si2–N5", "group": "N(Si)(Si), which leaves", "length_ang": 1.714, "bond_order": 0.79, "charge": -1.33, "hydrogen_bonds_accepted": 0}, {"atoms": "Si2–N1", "group": "NH₃", "length_ang": 1.824, "bond_order": 0.57, "charge": -0.81, "hydrogen_bonds_accepted": 0, "angle_from_the_leaving_atom": 108}, {"atoms": "Si2–N3", "group": "NH₂", "length_ang": 1.685, "bond_order": 0.89, "charge": -1.04, "hydrogen_bonds_accepted": 0, "angle_from_the_leaving_atom": 111}, {"atoms": "Si2–N4", "group": "NH₂", "length_ang": 1.717, "bond_order": 0.8, "charge": -1.01, "hydrogen_bonds_accepted": 1, "angle_from_the_leaving_atom": 114}]}, {"point": "saddle 1", "what": "Between the two ends of its descents, Si2–O9 forms.", "unstable_mode_per_cm": "49i", "that_mode_mostly_changes": ["Si2–O9"], "free_energy_at_25_C_kJ_per_mol": {"ωB97M-V": -2.9, "PBE0-D3(BJ)": -3.9, "r²SCAN-D4": -3.6, "LC-ωPBE-D3(BJ)": -3.6, "CCSD(T)": 0.5, "ωB97M-V in C-PCM": -6.7}, "energy_without_thermal_terms_by_ωB97M-V_kJ_per_mol": -77.8, "centre": "Si2", "centre's_charge": 1.74, "centre's_neighbours": [{"atoms": "Si2–N5", "group": "N(Si)(Si), which leaves", "length_ang": 1.718, "bond_order": 0.77, "charge": -1.32, "hydrogen_bonds_accepted": 0}, {"atoms": "Si2–N1", "group": "NH₃", "length_ang": 1.86, "bond_order": 0.55, "charge": -0.78, "hydrogen_bonds_accepted": 0, "angle_from_the_leaving_atom": 106}, {"atoms": "Si2–N3", "group": "NH₂", "length_ang": 1.72, "bond_order": 0.8, "charge": -1.0, "hydrogen_bonds_accepted": 1, "angle_from_the_leaving_atom": 115}, {"atoms": "Si2–N4", "group": "NH₂", "length_ang": 1.693, "bond_order": 0.87, "charge": -1.02, "hydrogen_bonds_accepted": 0, "angle_from_the_leaving_atom": 112}, {"atoms": "Si2–O9", "group": "OH₂", "length_ang": 2.684, "bond_order": 0.1, "charge": -0.78, "hydrogen_bonds_accepted": 0, "angle_from_the_leaving_atom": 85}]}, {"point": "intermediate 1", "what": "an adduct", "molecules": "Si₃H₁₅N₄O⁺ + 3 H₂O", "free_energy_at_25_C_kJ_per_mol": {"ωB97M-V": -19.2, "PBE0-D3(BJ)": -22.3, "r²SCAN-D4": -22.6, "LC-ωPBE-D3(BJ)": -24.1, "CCSD(T)": -16.8, "ωB97M-V in C-PCM": -21.7}, "energy_without_thermal_terms_by_ωB97M-V_kJ_per_mol": -95.5, "centre": "Si2", "centre's_charge": 1.71, "centre's_neighbours": [{"atoms": "Si2–N5", "group": "N(Si)(Si), which leaves", "length_ang": 1.753, "bond_order": 0.68, "charge": -1.34, "hydrogen_bonds_accepted": 0}, {"atoms": "Si2–N1", "group": "NH₃", "length_ang": 1.993, "bond_order": 0.43, "charge": -0.76, "hydrogen_bonds_accepted": 0, "angle_from_the_leaving_atom": 93}, {"atoms": "Si2–N3", "group": "NH₂", "length_ang": 1.738, "bond_order": 0.78, "charge": -0.99, "hydrogen_bonds_accepted": 1, "angle_from_the_leaving_atom": 120}, {"atoms": "Si2–N4", "group": "NH₂", "length_ang": 1.71, "bond_order": 0.84, "charge": -1.02, "hydrogen_bonds_accepted": 0, "angle_from_the_leaving_atom": 115}, {"atoms": "Si2–O9", "group": "OH₂", "length_ang": 1.901, "bond_order": 0.41, "charge": -0.71, "hydrogen_bonds_accepted": 0, "angle_from_the_leaving_atom": 92}]}, {"point": "saddle 2", "what": "Between the two ends of its descents, H14 moves from O11 to N3, H26 moves from O9 to O8 and H31 moves from O8 to O11.", "unstable_mode_per_cm": "482i", "that_mode_mostly_changes": ["O11–H31", "O8–H31"], "free_energy_at_25_C_kJ_per_mol": {"ωB97M-V": 8.0, "PBE0-D3(BJ)": -5.7, "r²SCAN-D4": -10.3, "LC-ωPBE-D3(BJ)": -0.2, "CCSD(T)": 14.3, "ωB97M-V in C-PCM": 7.8}, "energy_without_thermal_terms_by_ωB97M-V_kJ_per_mol": -72.9, "centre": "Si2", "centre's_charge": 1.71, "centre's_neighbours": [{"atoms": "Si2–N5", "group": "N(Si)(Si), which leaves", "length_ang": 1.768, "bond_order": 0.67, "charge": -1.33, "hydrogen_bonds_accepted": 0}, {"atoms": "Si2–N1", "group": "NH₃", "length_ang": 2.075, "bond_order": 0.37, "charge": -0.76, "hydrogen_bonds_accepted": 0, "angle_from_the_leaving_atom": 90}, {"atoms": "Si2–N3", "group": "NH₂", "length_ang": 1.751, "bond_order": 0.76, "charge": -0.99, "hydrogen_bonds_accepted": 1, "angle_from_the_leaving_atom": 116}, {"atoms": "Si2–N4", "group": "NH₂", "length_ang": 1.743, "bond_order": 0.78, "charge": -0.99, "hydrogen_bonds_accepted": 1, "angle_from_the_leaving_atom": 118}, {"atoms": "Si2–O9", "group": "OH", "length_ang": 1.779, "bond_order": 0.54, "charge": -0.86, "hydrogen_bonds_accepted": 1, "angle_from_the_leaving_atom": 97}], "other_changing_bonds": [{"atoms": "O8–H26", "length_ang": 1.044, "bond_order": 0.62}, {"atoms": "O8–H31", "length_ang": 1.157, "bond_order": 0.47}, {"atoms": "O9–H26", "length_ang": 1.495, "bond_order": 0.21}, {"atoms": "O11–H31", "length_ang": 1.277, "bond_order": 0.36}]}, {"point": "intermediate 2", "what": "an adduct", "molecules": "Si₃H₁₅N₄O⁺ + 3 H₂O", "free_energy_at_25_C_kJ_per_mol": {"ωB97M-V": -74.3, "PBE0-D3(BJ)": -78.2, "r²SCAN-D4": -79.9, "LC-ωPBE-D3(BJ)": -79.5, "CCSD(T)": -75.1, "ωB97M-V in C-PCM": -78.0}, "energy_without_thermal_terms_by_ωB97M-V_kJ_per_mol": -161.3, "centre": "Si2", "centre's_charge": 1.73, "centre's_neighbours": [{"atoms": "Si2–N5", "group": "N(Si)(Si), which leaves", "length_ang": 1.757, "bond_order": 0.67, "charge": -1.34, "hydrogen_bonds_accepted": 0}, {"atoms": "Si2–N1", "group": "NH₃", "length_ang": 1.982, "bond_order": 0.44, "charge": -0.76, "hydrogen_bonds_accepted": 0, "angle_from_the_leaving_atom": 92}, {"atoms": "Si2–N3", "group": "NH₃", "length_ang": 1.983, "bond_order": 0.43, "charge": -0.76, "hydrogen_bonds_accepted": 0, "angle_from_the_leaving_atom": 92}, {"atoms": "Si2–N4", "group": "NH₂", "length_ang": 1.73, "bond_order": 0.8, "charge": -1.0, "hydrogen_bonds_accepted": 1, "angle_from_the_leaving_atom": 120}, {"atoms": "Si2–O11", "group": "OH", "length_ang": 1.648, "bond_order": 0.77, "charge": -0.91, "hydrogen_bonds_accepted": 0, "angle_from_the_leaving_atom": 115}]}, {"point": "saddle 3", "what": "Between the two ends of its descents, Si2–O9 forms, H28 moves from O8 to N4 and H30 moves from O9 to O8.", "unstable_mode_per_cm": "1065i", "that_mode_mostly_changes": ["N4–H28", "O8–H28"], "free_energy_at_25_C_kJ_per_mol": {"ωB97M-V": -5.4, "PBE0-D3(BJ)": -13.8, "r²SCAN-D4": -21.4, "LC-ωPBE-D3(BJ)": -16.5, "CCSD(T)": 1.3, "ωB97M-V in C-PCM": -8.3}, "energy_without_thermal_terms_by_ωB97M-V_kJ_per_mol": -90.9, "centre": "Si2", "centre's_charge": 1.71, "centre's_neighbours": [{"atoms": "Si2–N5", "group": "N(Si)(Si), which leaves", "length_ang": 1.805, "bond_order": 0.64, "charge": -1.32, "hydrogen_bonds_accepted": 0}, {"atoms": "Si2–N1", "group": "NH₃", "length_ang": 1.942, "bond_order": 0.48, "charge": -0.76, "hydrogen_bonds_accepted": 0, "angle_from_the_leaving_atom": 96}, {"atoms": "Si2–N3", "group": "NH₃", "length_ang": 1.962, "bond_order": 0.46, "charge": -0.75, "hydrogen_bonds_accepted": 0, "angle_from_the_leaving_atom": 94}, {"atoms": "Si2–N4", "group": "NH₂", "length_ang": 1.87, "bond_order": 0.59, "charge": -0.87, "hydrogen_bonds_accepted": 1, "angle_from_the_leaving_atom": 98}, {"atoms": "Si2–O9", "group": "OH₂", "length_ang": 1.994, "bond_order": 0.36, "charge": -0.71, "hydrogen_bonds_accepted": 0, "angle_from_the_leaving_atom": 175}, {"atoms": "Si2–O11", "group": "OH", "length_ang": 1.719, "bond_order": 0.62, "charge": -0.9, "hydrogen_bonds_accepted": 0, "angle_from_the_leaving_atom": 92}], "other_changing_bonds": [{"atoms": "N4–H28", "length_ang": 1.295, "bond_order": 0.43}, {"atoms": "O8–H28", "length_ang": 1.218, "bond_order": 0.43}, {"atoms": "O8–H30", "length_ang": 1.517, "bond_order": 0.2}, {"atoms": "O9–H30", "length_ang": 1.031, "bond_order": 0.64}]}, {"point": "intermediate 3", "what": "an adduct", "molecules": "Si₃H₁₇N₄O₂⁺ + 2 H₂O", "free_energy_at_25_C_kJ_per_mol": {"ωB97M-V": -96.1, "PBE0-D3(BJ)": -93.9, "r²SCAN-D4": -99.6, "LC-ωPBE-D3(BJ)": -101.3, "CCSD(T)": -94.4, "ωB97M-V in C-PCM": -99.4}, "energy_without_thermal_terms_by_ωB97M-V_kJ_per_mol": -191.4, "centre": "Si2", "centre's_charge": 1.73, "centre's_neighbours": [{"atoms": "Si2–N5", "group": "N(Si)(Si), which leaves", "length_ang": 1.816, "bond_order": 0.61, "charge": -1.32, "hydrogen_bonds_accepted": 0}, {"atoms": "Si2–N1", "group": "NH₃", "length_ang": 1.986, "bond_order": 0.45, "charge": -0.75, "hydrogen_bonds_accepted": 0, "angle_from_the_leaving_atom": 91}, {"atoms": "Si2–N3", "group": "NH₃", "length_ang": 2.021, "bond_order": 0.43, "charge": -0.75, "hydrogen_bonds_accepted": 0, "angle_from_the_leaving_atom": 178}, {"atoms": "Si2–N4", "group": "NH₃", "length_ang": 1.941, "bond_order": 0.47, "charge": -0.74, "hydrogen_bonds_accepted": 0, "angle_from_the_leaving_atom": 92}, {"atoms": "Si2–O9", "group": "OH", "length_ang": 1.748, "bond_order": 0.57, "charge": -0.87, "hydrogen_bonds_accepted": 1, "angle_from_the_leaving_atom": 94}, {"atoms": "Si2–O11", "group": "OH", "length_ang": 1.728, "bond_order": 0.61, "charge": -0.91, "hydrogen_bonds_accepted": 0, "angle_from_the_leaving_atom": 93}]}, {"point": "saddle 4", "what": "Between the two ends of its descents, H32 moves from O8 to N5.", "unstable_mode_per_cm": "214i", "that_mode_mostly_changes": ["O8–H32", "N5–H32"], "free_energy_at_25_C_kJ_per_mol": {"ωB97M-V": -20.6, "PBE0-D3(BJ)": -26.5, "r²SCAN-D4": -35.4, "LC-ωPBE-D3(BJ)": -32.9, "CCSD(T)": -14.6, "ωB97M-V in C-PCM": -20.7}, "energy_without_thermal_terms_by_ωB97M-V_kJ_per_mol": -117.8, "note": "By ωB97M-V, with the thermal terms, it lies under a neighbouring minimum, and so is no barrier from that side.", "centre": "Si2", "centre's_charge": 1.72, "centre's_neighbours": [{"atoms": "Si2–N5", "group": "NH(Si)(Si), which leaves", "length_ang": 1.945, "bond_order": 0.49, "charge": -1.15, "hydrogen_bonds_accepted": 0}, {"atoms": "Si2–N1", "group": "NH₃", "length_ang": 1.953, "bond_order": 0.48, "charge": -0.76, "hydrogen_bonds_accepted": 0, "angle_from_the_leaving_atom": 92}, {"atoms": "Si2–N3", "group": "NH₃", "length_ang": 1.986, "bond_order": 0.45, "charge": -0.75, "hydrogen_bonds_accepted": 0, "angle_from_the_leaving_atom": 176}, {"atoms": "Si2–N4", "group": "NH₃", "length_ang": 1.948, "bond_order": 0.49, "charge": -0.77, "hydrogen_bonds_accepted": 0, "angle_from_the_leaving_atom": 88}, {"atoms": "Si2–O9", "group": "OH", "length_ang": 1.72, "bond_order": 0.61, "charge": -0.91, "hydrogen_bonds_accepted": 0, "angle_from_the_leaving_atom": 92}, {"atoms": "Si2–O11", "group": "OH", "length_ang": 1.716, "bond_order": 0.62, "charge": -0.92, "hydrogen_bonds_accepted": 0, "angle_from_the_leaving_atom": 93}], "other_changing_bonds": [{"atoms": "N5–H32", "length_ang": 1.155, "bond_order": 0.58}, {"atoms": "O8–H32", "length_ang": 1.419, "bond_order": 0.27}]}, {"point": "intermediate 4", "what": "an adduct", "molecules": "Si₃H₁₈N₄O₂²⁺ + OH⁻ + H₂O", "free_energy_at_25_C_kJ_per_mol": {"ωB97M-V": -20.4, "PBE0-D3(BJ)": -25.6, "r²SCAN-D4": -33.8, "LC-ωPBE-D3(BJ)": -32.8, "CCSD(T)": -14.1, "ωB97M-V in C-PCM": -19.6}, "energy_without_thermal_terms_by_ωB97M-V_kJ_per_mol": -118.8, "centre": "Si2", "centre's_charge": 1.72, "centre's_neighbours": [{"atoms": "Si2–N5", "group": "NH(Si)(Si), which leaves", "length_ang": 1.958, "bond_order": 0.48, "charge": -1.13, "hydrogen_bonds_accepted": 0}, {"atoms": "Si2–N1", "group": "NH₃", "length_ang": 1.952, "bond_order": 0.48, "charge": -0.76, "hydrogen_bonds_accepted": 0, "angle_from_the_leaving_atom": 91}, {"atoms": "Si2–N3", "group": "NH₃", "length_ang": 1.981, "bond_order": 0.45, "charge": -0.75, "hydrogen_bonds_accepted": 0, "angle_from_the_leaving_atom": 177}, {"atoms": "Si2–N4", "group": "NH₃", "length_ang": 1.939, "bond_order": 0.49, "charge": -0.78, "hydrogen_bonds_accepted": 0, "angle_from_the_leaving_atom": 88}, {"atoms": "Si2–O9", "group": "OH", "length_ang": 1.719, "bond_order": 0.61, "charge": -0.91, "hydrogen_bonds_accepted": 0, "angle_from_the_leaving_atom": 92}, {"atoms": "Si2–O11", "group": "OH", "length_ang": 1.716, "bond_order": 0.62, "charge": -0.92, "hydrogen_bonds_accepted": 0, "angle_from_the_leaving_atom": 92}], "imaginary_modes_counted_as_real_per_cm": ["12i"]}, {"point": "saddle 5", "what": "Between the two ends of its descents, H28 moves from N4 to O8.", "unstable_mode_per_cm": "996i", "that_mode_mostly_changes": ["O8–H28", "N4–H28"], "free_energy_at_25_C_kJ_per_mol": {"ωB97M-V": -15.9, "PBE0-D3(BJ)": -20.2, "r²SCAN-D4": -29.2, "LC-ωPBE-D3(BJ)": -26.7, "CCSD(T)": -8.6, "ωB97M-V in C-PCM": -16.4}, "energy_without_thermal_terms_by_ωB97M-V_kJ_per_mol": -108.3, "centre": "Si2", "centre's_charge": 1.72, "centre's_neighbours": [{"atoms": "Si2–N5", "group": "NH(Si)(Si), which leaves", "length_ang": 2.017, "bond_order": 0.42, "charge": -1.09, "hydrogen_bonds_accepted": 0}, {"atoms": "Si2–N1", "group": "NH₃", "length_ang": 1.963, "bond_order": 0.47, "charge": -0.76, "hydrogen_bonds_accepted": 0, "angle_from_the_leaving_atom": 90}, {"atoms": "Si2–N3", "group": "NH₃", "length_ang": 1.978, "bond_order": 0.45, "charge": -0.76, "hydrogen_bonds_accepted": 0, "angle_from_the_leaving_atom": 177}, {"atoms": "Si2–N4", "group": "NH₃", "length_ang": 1.867, "bond_order": 0.58, "charge": -0.87, "hydrogen_bonds_accepted": 0, "angle_from_the_leaving_atom": 88}, {"atoms": "Si2–O9", "group": "OH", "length_ang": 1.723, "bond_order": 0.61, "charge": -0.91, "hydrogen_bonds_accepted": 0, "angle_from_the_leaving_atom": 91}, {"atoms": "Si2–O11", "group": "OH", "length_ang": 1.727, "bond_order": 0.61, "charge": -0.92, "hydrogen_bonds_accepted": 0, "angle_from_the_leaving_atom": 90}], "other_changing_bonds": [{"atoms": "N4–H28", "length_ang": 1.267, "bond_order": 0.46}, {"atoms": "O8–H28", "length_ang": 1.244, "bond_order": 0.41}]}, {"point": "intermediate 5", "what": "an adduct", "molecules": "Si₃H₁₇N₄O₂⁺ + 2 H₂O", "free_energy_at_25_C_kJ_per_mol": {"ωB97M-V": -32.3, "PBE0-D3(BJ)": -29.1, "r²SCAN-D4": -35.0, "LC-ωPBE-D3(BJ)": -36.9, "CCSD(T)": -27.0, "ωB97M-V in C-PCM": -34.5}, "energy_without_thermal_terms_by_ωB97M-V_kJ_per_mol": -128.8, "centre": "Si2", "centre's_charge": 1.72, "centre's_neighbours": [{"atoms": "Si2–N5", "group": "NH(Si)(Si), which leaves", "length_ang": 2.037, "bond_order": 0.4, "charge": -1.08, "hydrogen_bonds_accepted": 0}, {"atoms": "Si2–N1", "group": "NH₃", "length_ang": 1.977, "bond_order": 0.45, "charge": -0.76, "hydrogen_bonds_accepted": 0, "angle_from_the_leaving_atom": 88}, {"atoms": "Si2–N3", "group": "NH₃", "length_ang": 1.991, "bond_order": 0.43, "charge": -0.75, "hydrogen_bonds_accepted": 0, "angle_from_the_leaving_atom": 175}, {"atoms": "Si2–N4", "group": "NH₂", "length_ang": 1.81, "bond_order": 0.66, "charge": -0.99, "hydrogen_bonds_accepted": 1, "angle_from_the_leaving_atom": 91}, {"atoms": "Si2–O9", "group": "OH", "length_ang": 1.727, "bond_order": 0.61, "charge": -0.92, "hydrogen_bonds_accepted": 0, "angle_from_the_leaving_atom": 91}, {"atoms": "Si2–O11", "group": "OH", "length_ang": 1.745, "bond_order": 0.59, "charge": -0.91, "hydrogen_bonds_accepted": 0, "angle_from_the_leaving_atom": 87}], "imaginary_modes_counted_as_real_per_cm": ["35i"]}, {"point": "saddle 6", "what": "Between the two ends of its descents, Si2–N5 breaks.", "unstable_mode_per_cm": "108i", "that_mode_mostly_changes": ["Si2–N5"], "free_energy_at_25_C_kJ_per_mol": {"ωB97M-V": -27.4, "PBE0-D3(BJ)": -22.0, "r²SCAN-D4": -30.8, "LC-ωPBE-D3(BJ)": -27.8, "CCSD(T)": -21.1, "ωB97M-V in C-PCM": -27.3}, "energy_without_thermal_terms_by_ωB97M-V_kJ_per_mol": -119.9, "centre": "Si2", "centre's_charge": 1.76, "centre's_neighbours": [{"atoms": "Si2–N5", "group": "NH(Si)(Si), which leaves", "length_ang": 2.546, "bond_order": 0.16, "charge": -1.13, "hydrogen_bonds_accepted": 0}, {"atoms": "Si2–N1", "group": "NH₃", "length_ang": 1.959, "bond_order": 0.47, "charge": -0.76, "hydrogen_bonds_accepted": 0, "angle_from_the_leaving_atom": 86}, {"atoms": "Si2–N3", "group": "NH₃", "length_ang": 1.925, "bond_order": 0.47, "charge": -0.76, "hydrogen_bonds_accepted": 0, "angle_from_the_leaving_atom": 174}, {"atoms": "Si2–N4", "group": "NH₂", "length_ang": 1.78, "bond_order": 0.71, "charge": -0.99, "hydrogen_bonds_accepted": 1, "angle_from_the_leaving_atom": 85}, {"atoms": "Si2–O9", "group": "OH", "length_ang": 1.706, "bond_order": 0.66, "charge": -0.91, "hydrogen_bonds_accepted": 0, "angle_from_the_leaving_atom": 87}, {"atoms": "Si2–O11", "group": "OH", "length_ang": 1.709, "bond_order": 0.66, "charge": -0.9, "hydrogen_bonds_accepted": 0, "angle_from_the_leaving_atom": 81}], "other_imaginary_modes_counted_as_real_per_cm": ["20i"]}, {"point": "the products' complex", "molecules": "SiH₁₀N₃O₂⁺ + Si₂H₇N + 2 H₂O", "free_energy_at_25_C_kJ_per_mol": {"ωB97M-V": -103.6, "PBE0-D3(BJ)": -103.9, "r²SCAN-D4": -112.6, "LC-ωPBE-D3(BJ)": -104.4, "CCSD(T)": -104.3, "ωB97M-V in C-PCM": -108.0}, "energy_without_thermal_terms_by_ωB97M-V_kJ_per_mol": -186.2, "centre": "Si2", "centre's_charge": 1.8, "centre's_neighbours": [{"atoms": "Si2–N5", "group": "NH(Si)(Si), which leaves", "length_ang": 3.992, "bond_order": 0, "charge": -1.19, "hydrogen_bonds_accepted": 1}, {"atoms": "Si2–N1", "group": "NH₂", "length_ang": 1.738, "bond_order": 0.76, "charge": -1.02, "hydrogen_bonds_accepted": 1}, {"atoms": "Si2–N3", "group": "NH₃", "length_ang": 1.993, "bond_order": 0.43, "charge": -0.77, "hydrogen_bonds_accepted": 0}, {"atoms": "Si2–N4", "group": "NH₃", "length_ang": 1.936, "bond_order": 0.46, "charge": -0.75, "hydrogen_bonds_accepted": 0}, {"atoms": "Si2–O9", "group": "OH", "length_ang": 1.653, "bond_order": 0.73, "charge": -0.94, "hydrogen_bonds_accepted": 0}, {"atoms": "Si2–O11", "group": "OH", "length_ang": 1.665, "bond_order": 0.73, "charge": -0.91, "hydrogen_bonds_accepted": 0}]}], "net_reaction": {"about": "That bond's reaction with the neutral reagent, between separate molecules in the continuum with no explicit water, each at 1 mol/L but for water, which is pure. Against eight measured equilibria, ωB97M-V's net reactions are 28 kJ/mol (109%) too favourable for the four in which HF replaces a borate's OH, and 6 (47%) off on average for the rest.", "smiles": "N[Si](N)(N)N([SiH3])[SiH3] + O >> N[Si](N)(N)O + [SiH3]N[SiH3]", "free_energy_at_25_C_kJ_per_mol": {"ωB97M-V": -39.8, "PBE0-D3(BJ)": -35.9, "r²SCAN-D4": -43.0, "LC-ωPBE-D3(BJ)": -33.3, "CCSD(T)": -39.8, "ωB97M-V in C-PCM": -43.4}, "energy_without_thermal_terms_by_ωB97M-V_kJ_per_mol": -16.6}, "other_saddles_or_held_points": {"about": "These are the structures' own B3LYP-D4 energies, with no thermal terms, above the reactants' complex. None is on the paths above.", "list": [{"between": ["intermediate 3", "an adduct"], "is_a_saddle": true, "energy_kJ_per_mol": 12.8, "changing_bonds_ang": ["Si–O 1.92", "O–H 1.42", "O–H 1.08", "O–H 1.41", "O–H 1.07"]}, {"between": ["the products' complex", "intermediate 3"], "is_a_saddle": true, "energy_kJ_per_mol": 14.3, "changing_bonds_ang": ["Si–N 2.57"]}]}, "starts_in_the_search": 11043, "series": ["Si–N(SiH₃)₂, with NH₂ or OH on the centre, in which what changes is the number of OH groups on the centre", "Si–N(SiH₃)₂, with NH₂ or F on the centre, in which what changes is the number of F groups on the centre", "Si(NH₂)₃ bound to N, in which what changes is the group that leaves", "Si(NH₂)₃ bound to SiH₃ through a bridge, in which what changes is the bridge", "Si(NH₂)₃–N(SiH₃)₂ with each etchant"], "structures_ang": {"the separate cluster": ["N 1.807 -1.118 0.863", "Si 0.476 -0.040 0.820", "N 1.180 1.517 1.002", "N -0.638 -0.689 1.956", "N -0.447 0.081 -0.665", "Si -1.771 -1.019 -0.920", "Si 0.114 1.170 -1.901", "H 1.645 -2.122 0.871", "H 2.655 -0.896 0.346", "H 0.599 2.352 0.958", "H 1.931 1.647 1.678", "H -1.552 -0.261 2.090", "H -0.289 -1.055 2.839", "H -2.937 -0.713 -0.053", "H -2.219 -0.906 -2.331", "H -1.373 -2.428 -0.673", "H -0.627 0.890 -3.157", "H -0.118 2.595 -1.552", "H 1.563 0.993 -2.170"], "the reactants' complex": ["N -0.022 0.155 -1.290", "Si 0.226 1.024 0.294", "N -0.680 2.442 0.209", "N -0.360 -0.145 1.407", "N 1.895 1.376 0.461", "Si 2.818 0.640 1.759", "Si 2.689 2.530 -0.595", "O -2.888 -1.158 0.595", "O 0.677 -2.521 -0.847", "O -1.816 -3.524 -0.318", "O -2.812 0.126 -1.826", "H 0.285 -0.850 -1.226", "H 0.488 0.583 -2.071", "H -3.015 -0.357 -0.990", "H -0.381 3.298 0.670", "H -2.282 -2.744 0.070", "H -0.527 0.169 2.364", "H 4.173 1.241 1.715", "H 2.204 0.918 3.078", "H 2.922 -0.828 1.582", "H 4.041 2.037 -0.946", "H 1.872 2.665 -1.824", "H 2.820 3.859 0.052", "H -3.565 -1.075 1.284", "H -1.676 2.448 -0.001", "H 1.048 -3.009 -1.596", "H -1.034 0.141 -1.570", "H 0.071 -1.072 1.425", "H -1.831 -4.199 0.377", "H -0.198 -2.948 -0.664", "H -2.064 -0.745 0.964", "H -3.077 -0.475 -2.539"], "saddle 1": ["N 0.935 0.519 1.908", "Si 0.085 -0.264 0.450", "N 1.322 0.015 -0.713", "N -1.351 0.631 0.507", "N -0.161 -1.908 0.883", "Si -1.672 -2.336 1.657", "Si 1.068 -3.088 0.494", "O 0.764 2.654 -1.537", "O -1.019 -0.966 -1.893", "O -1.415 1.567 -2.924", "O 1.153 3.256 1.172", "H 1.063 1.549 1.750", "H 1.863 0.122 2.096", "H 1.261 -0.492 -1.594", "H 2.290 0.037 -0.390", "H -2.062 0.542 -0.211", "H -1.373 1.549 0.944", "H -2.830 -2.151 0.748", "H -1.893 -1.525 2.879", "H -1.596 -3.767 2.036", "H 1.085 -3.411 -0.955", "H 2.405 -2.562 0.863", "H 0.800 -4.327 1.259", "H 1.061 1.731 -1.314", "H 1.455 3.019 -2.111", "H 0.980 3.195 0.203", "H -1.870 -1.414 -1.781", "H -1.231 -0.111 -2.339", "H -0.661 2.046 -2.507", "H -1.285 1.671 -3.878", "H 0.394 0.411 2.774", "H 0.435 3.805 1.522"], "intermediate 1": ["N 0.649 1.178 2.195", "Si 0.176 0.374 0.435", "N 1.709 0.916 -0.178", "N -1.267 1.291 0.427", "N 0.021 -1.237 1.110", "Si -1.413 -1.615 2.018", "Si 1.167 -2.507 0.811", "O 1.116 3.290 -1.611", "O -0.193 -0.263 -1.318", "O -2.023 -2.110 -1.743", "O -0.382 1.606 -3.149", "H 1.479 0.732 2.599", "H -0.094 1.074 2.894", "H 2.099 0.412 -0.973", "H 2.459 1.141 0.473", "H -1.910 1.295 -0.359", "H -1.527 1.964 1.140", "H -1.646 -0.625 3.101", "H -1.207 -2.952 2.632", "H -2.637 -1.675 1.180", "H 0.499 -3.702 0.231", "H 2.202 -2.035 -0.136", "H 1.837 -2.945 2.065", "H 1.399 2.517 -1.050", "H 1.933 3.636 -2.000", "H 0.070 1.381 -3.976", "H -0.910 -0.955 -1.435", "H -0.280 0.416 -2.061", "H -1.622 -2.990 -1.656", "H -2.734 -2.100 -1.081", "H 0.852 2.182 2.138", "H 0.177 2.307 -2.723"], "saddle 2": ["N 1.746 -1.201 -0.370", "Si 0.035 -0.028 -0.314", "N -0.721 -1.399 0.469", "N 1.039 1.140 0.503", "N 0.000 -0.015 -2.082", "Si -0.766 -1.331 -2.910", "Si 0.712 1.339 -2.898", "O -2.322 1.188 2.296", "O -1.387 1.008 -0.052", "O 1.349 0.641 3.274", "O -0.980 -0.645 3.145", "H 2.098 -1.445 0.561", "H 1.596 -2.085 -0.865", "H -0.826 -1.062 2.243", "H -0.333 -2.336 0.373", "H 1.283 0.806 2.293", "H 2.038 1.174 0.315", "H -2.204 -1.447 -2.549", "H -0.124 -2.629 -2.570", "H -0.660 -1.119 -4.373", "H 0.139 2.627 -2.429", "H 0.473 1.214 -4.355", "H 2.180 1.405 -2.666", "H -2.077 2.040 2.694", "H -1.737 -1.449 0.399", "H -1.969 1.186 1.313", "H 2.514 -0.734 -0.860", "H 0.672 2.089 0.554", "H 2.142 0.096 3.389", "H -2.108 0.864 -0.681", "H -1.710 0.344 2.798", "H -0.092 -0.235 3.357"], "intermediate 2": ["N -0.893 -1.161 0.152", "Si 0.065 0.556 -0.099", "N 1.153 2.186 -0.402", "N 0.261 0.159 -1.772", "N -1.329 1.495 0.414", "Si -2.459 2.016 -0.797", "Si -1.510 1.852 2.105", "O 1.143 -3.344 -0.208", "O 1.380 -2.230 2.276", "O 2.546 -1.605 -1.772", "O 1.134 0.198 1.104", "H -1.217 -1.271 1.118", "H -1.732 -1.223 -0.433", "H 1.261 2.717 0.467", "H 2.102 1.971 -0.725", "H 0.534 0.871 -2.446", "H -0.356 -0.516 -2.220", "H -1.792 2.859 -1.824", "H -3.064 0.855 -1.503", "H -3.537 2.804 -0.155", "H -1.523 0.604 2.913", "H -0.396 2.698 2.607", "H -2.788 2.573 2.314", "H 1.722 -2.831 -0.826", "H 0.746 2.831 -1.087", "H 1.805 -0.953 -1.842", "H -0.320 -1.993 -0.057", "H 1.233 -4.275 -0.457", "H 0.632 -2.514 2.823", "H 1.322 -2.776 1.455", "H 1.142 -0.681 1.559", "H 2.734 -1.874 -2.684"], "saddle 3": ["N -0.625 -1.363 -0.893", "Si 0.498 -0.089 0.048", "N 1.594 1.398 0.710", "N -0.939 1.107 0.006", "N 0.213 -0.783 1.690", "Si -1.234 -0.535 2.600", "Si 1.514 -1.718 2.367", "O -1.053 2.028 -2.313", "O 0.968 0.667 -1.736", "O -2.119 -0.276 -3.215", "O 1.868 -1.098 -0.198", "H -0.065 -2.175 -1.168", "H -1.374 -1.726 -0.295", "H 2.571 1.120 0.845", "H 1.266 1.730 1.622", "H -1.850 0.661 0.140", "H -0.893 1.851 0.707", "H -1.286 -1.454 3.762", "H -2.437 -0.799 1.762", "H -1.371 0.857 3.112", "H 2.813 -0.998 2.397", "H 1.713 -3.055 1.753", "H 1.166 -1.974 3.794", "H -1.758 -0.508 -4.083", "H 1.610 2.208 0.083", "H -1.030 2.992 -2.399", "H -1.086 -1.007 -1.752", "H -1.071 1.690 -1.143", "H 1.289 0.037 -2.400", "H 0.257 1.277 -2.166", "H 2.660 -0.711 -0.593", "H -1.807 0.647 -3.044"], "intermediate 3": ["N -2.089 -1.054 -0.610", "Si -0.228 -0.485 -0.213", "N -0.075 -0.058 -2.182", "N 1.593 0.128 0.062", "N -0.442 -0.881 1.547", "Si -0.912 0.378 2.632", "Si -0.146 -2.501 2.068", "O 0.682 3.357 -0.821", "O -0.727 1.178 -0.015", "O 2.318 1.775 -2.337", "O 0.402 -2.053 -0.577", "H -2.431 -0.894 -1.563", "H -2.199 -2.058 -0.433", "H -0.111 -0.886 -2.784", "H 0.804 0.423 -2.411", "H 2.036 0.590 -0.747", "H 1.639 0.801 0.832", "H -0.985 -0.182 4.010", "H -2.254 0.953 2.348", "H 0.062 1.502 2.695", "H -0.485 -2.594 3.517", "H 1.271 -2.939 1.955", "H -0.998 -3.514 1.388", "H 3.248 2.042 -2.364", "H -0.817 0.572 -2.499", "H 1.079 3.768 -0.038", "H -2.756 -0.590 0.016", "H 2.189 -0.660 0.324", "H -1.635 1.409 -0.252", "H 0.168 2.582 -0.474", "H -0.045 -2.588 -1.246", "H 1.845 2.479 -1.827"], "saddle 4": ["N 0.433 -0.058 1.774", "Si 0.236 1.043 0.174", "N 1.403 2.353 1.105", "N 1.832 0.132 -0.470", "N -0.834 -0.325 -0.702", "Si -1.055 0.013 -2.454", "Si -2.388 -0.718 0.098", "O 0.705 -2.376 -0.800", "O 0.307 1.999 -1.254", "O 0.100 -2.964 1.636", "O -1.130 1.761 0.926", "H -0.225 0.258 2.494", "H 0.278 -1.082 1.678", "H 2.415 2.206 1.028", "H 1.198 2.438 2.106", "H 2.179 0.578 -1.323", "H 2.619 0.121 0.187", "H -1.849 -1.141 -2.956", "H 0.246 0.006 -3.149", "H -1.853 1.229 -2.696", "H -2.811 -2.039 -0.427", "H -3.407 0.288 -0.271", "H -2.228 -0.815 1.559", "H 0.859 -3.368 2.081", "H 1.226 3.279 0.704", "H 0.512 -2.946 -1.558", "H 1.365 0.021 2.196", "H 1.633 -0.870 -0.703", "H 0.368 -2.880 0.661", "H -0.272 2.771 -1.295", "H -1.640 2.389 0.396", "H -0.220 -1.302 -0.743"], "intermediate 4": ["N 0.569 -0.171 1.751", "Si 0.230 1.042 0.260", "N 1.358 2.356 1.220", "N 1.828 0.279 -0.530", "N -0.812 -0.330 -0.672", "Si -1.133 0.117 -2.390", "Si -2.308 -0.853 0.171", "O 0.923 -2.265 -1.001", "O 0.156 2.100 -1.093", "O 0.483 -3.060 1.399", "O -1.143 1.599 1.125", "H -0.054 0.058 2.531", "H 0.449 -1.191 1.581", "H 2.345 2.384 0.942", "H 1.348 2.262 2.241", "H 2.097 0.800 -1.369", "H 2.651 0.280 0.082", "H -1.870 -1.051 -2.942", "H 0.134 0.253 -3.129", "H -2.019 1.290 -2.493", "H -2.694 -2.150 -0.435", "H -3.381 0.131 -0.079", "H -2.067 -1.053 1.610", "H 0.639 -2.888 0.407", "H 0.987 3.291 1.025", "H 0.789 -2.779 -1.809", "H 1.522 -0.085 2.122", "H 1.677 -0.723 -0.820", "H -0.373 -3.508 1.457", "H -0.467 2.837 -1.045", "H -1.697 2.256 0.683", "H -0.168 -1.228 -0.801"], "saddle 5": ["N 0.476 -0.093 1.774", "Si 0.282 1.040 0.183", "N 1.459 2.334 1.106", "N 1.758 0.134 -0.514", "N -0.905 -0.352 -0.668", "Si -1.131 -0.030 -2.434", "Si -2.464 -0.634 0.195", "O 1.185 -2.287 -0.801", "O 0.216 2.019 -1.234", "O -0.068 -2.978 1.403", "O -1.098 1.710 0.978", "H -0.118 0.253 2.533", "H 0.240 -1.096 1.655", "H 2.343 1.965 1.475", "H 0.976 2.781 1.891", "H 2.055 0.547 -1.401", "H 2.583 0.160 0.089", "H -1.896 -1.202 -2.934", "H 0.173 -0.001 -3.117", "H -1.956 1.172 -2.639", "H -2.988 -1.921 -0.324", "H -3.402 0.445 -0.169", "H -2.262 -0.750 1.648", "H 0.502 -3.491 1.993", "H 1.713 3.084 0.456", "H 1.275 -2.624 -1.704", "H 1.433 -0.093 2.141", "H 1.539 -1.097 -0.719", "H 0.439 -2.894 0.546", "H -0.422 2.744 -1.245", "H -1.578 2.400 0.502", "H -0.360 -1.245 -0.664"], "intermediate 5": ["N 0.658 -0.346 1.762", "Si 0.172 1.019 0.417", "N 1.247 2.334 1.455", "N 1.623 0.485 -0.525", "N -0.992 -0.387 -0.489", "Si -1.207 -0.065 -2.250", "Si -2.548 -0.659 0.386", "O 1.836 -1.953 -1.751", "O -0.245 2.184 -0.787", "O 0.415 -2.937 0.315", "O -1.181 1.340 1.470", "H 0.060 -0.286 2.590", "H 0.585 -1.312 1.407", "H 2.166 2.002 1.765", "H 0.756 2.670 2.289", "H 1.852 1.145 -1.269", "H 2.470 0.394 0.037", "H -2.290 0.926 -2.403", "H -1.652 -1.350 -2.843", "H 0.044 0.351 -2.900", "H -3.197 -1.779 -0.350", "H -3.436 0.510 0.272", "H -2.294 -1.120 1.761", "H -0.193 -3.650 0.072", "H 1.424 3.154 0.867", "H 2.784 -2.146 -1.805", "H 1.623 -0.249 2.094", "H 1.770 -1.036 -1.321", "H 0.982 -2.772 -0.482", "H -1.074 2.665 -0.671", "H -1.668 2.157 1.304", "H -0.489 -1.290 -0.415"], "saddle 6": ["N 0.661 -0.264 1.764", "Si 0.321 1.170 0.473", "N 1.330 2.397 1.561", "N 1.665 0.498 -0.482", "N -1.124 -0.527 -0.756", "Si -1.377 0.098 -2.385", "Si -2.517 -0.966 0.231", "O 1.514 -1.997 -1.640", "O -0.051 2.266 -0.781", "O 0.754 -3.032 0.785", "O -1.129 1.384 1.352", "H 0.024 -0.211 2.563", "H 0.574 -1.222 1.375", "H 2.288 2.093 1.771", "H 0.875 2.593 2.459", "H 1.959 1.114 -1.240", "H 2.499 0.260 0.057", "H -2.297 1.253 -2.307", "H -2.031 -0.943 -3.227", "H -0.094 0.451 -3.022", "H -3.208 -2.141 -0.367", "H -3.472 0.161 0.245", "H -2.088 -1.345 1.593", "H -0.057 -3.546 0.654", "H 1.417 3.297 1.076", "H 2.391 -2.232 -1.978", "H 1.611 -0.224 2.148", "H 1.603 -1.064 -1.273", "H 1.065 -2.806 -0.125", "H -0.849 2.803 -0.695", "H -1.773 2.001 0.980", "H -0.480 -1.322 -0.808"], "the products' complex": ["N 1.073 0.034 1.646", "Si -0.659 0.152 1.720", "N -0.461 1.979 2.490", "N -0.855 -1.624 0.975", "N 0.418 -1.194 -1.881", "Si 1.522 -2.515 -2.076", "Si -1.063 -0.904 -2.741", "O 1.708 1.345 -0.773", "O -1.504 0.749 0.431", "O -0.465 3.004 -0.711", "O -1.553 -0.359 3.028", "H 1.583 0.902 0.110", "H 1.634 0.570 2.307", "H -1.371 2.433 2.624", "H 0.009 1.995 3.402", "H -1.842 -1.861 0.837", "H -0.408 -1.668 0.045", "H 0.742 -3.693 -2.527", "H 2.592 -2.242 -3.073", "H 2.179 -2.820 -0.779", "H -1.041 -1.605 -4.052", "H -2.245 -1.407 -1.994", "H -1.219 0.553 -2.959", "H -0.811 3.153 -1.604", "H 0.077 2.600 1.876", "H 2.642 1.598 -0.817", "H 1.503 -0.882 1.523", "H -0.452 -2.368 1.554", "H 0.391 2.525 -0.841", "H -1.242 1.620 0.044", "H -1.743 0.261 3.746", "H 0.859 -0.333 -1.529"]}, "run_times": ["search by a learned potential (OrbMol-v2) plus a model of solvation (32 atoms): 1,083 s on 32 vCPUs (AMD EPYC).", "convergence of saddles, with the descents to their ends, by B3LYP-D4 in C-PCM water, in PySCF, 11 runs (32 atoms): 372 to 1,455 s each on 16 vCPUs (AMD EPYC, Intel Xeon).", "relaxation of the lowest candidates by B3LYP-D4 in C-PCM water, in PySCF, 9 runs (32 atoms): 55 to 623 s each on 16 vCPUs (AMD EPYC, Intel Xeon).", "vibrations by B3LYP-D4 in C-PCM water, in PySCF, 13 runs (32 atoms): 662 to 873 s each on 32 vCPUs (AMD EPYC, Intel Xeon).", "search by a learned potential (OrbMol-v2) plus a model of solvation, 3 runs (12 to 19 atoms): 99 to 350 s each on 16 vCPUs (AMD EPYC).", "relaxation of the lowest candidates by B3LYP-D4 in C-PCM water, in PySCF (19 atoms): 196 s on 8 vCPUs (AMD EPYC).", "vibrations by B3LYP-D4 in C-PCM water, in PySCF (19 atoms): 234 s on 16 vCPUs (AMD EPYC).", "relaxation of the lowest candidates by B3LYP-D4 in C-PCM water, in PySCF, 4 runs (3 to 13 atoms): 17 to 146 s each on 4 vCPUs (AMD EPYC).", "vibrations by B3LYP-D4 in C-PCM water, in PySCF, 4 runs (3 to 13 atoms): 7 to 191 s each on 4 vCPUs (AMD EPYC, Intel Xeon).", "search by a learned potential (OrbMol-v2) plus a model of solvation, 2 runs (3 to 10 atoms): 10 to 133 s each on 4 vCPUs (AMD EPYC).", "def2-TZVPD single points in PySCF, in four functionals in SMD water, and in ωB97M-V also in C-PCM and a vacuum, 13 runs (32 atoms): 401 to 700 s each on 8 vCPUs (AMD EPYC, Intel Xeon).", "def2-TZVPD single points in PySCF, in four functionals in SMD water, and in ωB97M-V also in C-PCM and a vacuum, 5 runs (3 to 19 atoms): 18 to 182 s each on 4 vCPUs (AMD EPYC)."]}